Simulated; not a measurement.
{"formula": "MgMn2Si4O12", "space_group": "C2", "property": "surface energy and band edges", "of": {"face": "(2 2 -1)", "terminations": ["O, with O at 0.22 Å, Mg (out of MgSiO) at 0.41 Å, MnO2 at 0.74 Å, half a plane of Si at 1.00 Å, O (out of 3 O) at 1.33 Å, Si at 1.44 Å and O at 1.93 Å beneath it as cut", "O, with 2 O (out of 3 O) at 0.49 Å, Mn at 0.64 Å, half a plane of Si at 0.82 Å, SiO (out of MgSiO) at 1.28 Å and O at 2.08 Å beneath it as cut"]}, "method": {"name": "r²SCAN+U (U = 1.7 eV on Mn) on a slab", "program": "dft"}, "notes": ["The cut isn't flat, but goes round some atoms.", "The slab's two sides differ, so its energy and stress are their means, and any pair of numbers is in the order of the terminations.", "In the slab, the orbitals that have a U started from the crystal's own filling. The free atoms were slightly shaken. The outer ions' other fillings weren't searched, and one may lie lower.", "The slab is bare and stoichiometric. A learned potential (PET-OMat) chose its cut and starting positions, from which r²SCAN+U relaxed it, with its middle held.", "The remaining notes are on the crystal's structure and ground state.", "In our tests on oxides, the gap in r²SCAN with a U missed measured ones by 0.5 eV on average, and was about as often too wide as too narrow.", "r²SCAN+U can choose the wrong magnetic order, or give one to a crystal that really has none."], "caution": "Some of these results are doubtful; see the notes after them.", "structure": {"cell": {"a": 9.511, "b": 8.487, "c": 5.39, "beta": 108.12}, "sites": [["Mg", "2a", 0, -0.0006, 0], ["Mn", "2a", 0, 0.3727, 0], ["Mn", "2b", 0, 0.1908, 0.5], ["Si", "4c", 0.1986, 0.6876, 0.9718], ["Si", "4c", 0.2007, 0.8644, 0.4788], ["O", "4c", 0.1197, 0.1887, 0.9275], ["O", "4c", 0.1215, 0.0347, 0.4082], ["O", "4c", 0.1213, 0.3521, 0.4207], ["O", "4c", 0.1379, 0.7788, 0.6935], ["O", "4c", 0.1392, 0.7923, 0.1771], ["O", "4c", 0.1436, 0.5108, 0.9632]], "relaxed_in": "r²SCAN+U (U = 1.7 eV on Mn)", "starting_structure": "a calculated one from the Materials Project", "slab": {"atoms": 76, "thickness_A": 11.8, "surface_cell": {"a": 6.37, "b": 11.18, "gamma": 99.2}}}, "values": {"mean_surface_energy_J_per_m2": null, "ionisation_energy_eV": null, "electron_affinity_eV": null}, "ground_state": {"method": "r²SCAN+U", "program": "dft", "energy_above_hull_meV_per_atom": 59, "magnetic_order": "ferrimagnetic"}, "notes_on_the_results": {"notes": ["The slab, or the cell that it's set against, may not have kept the crystal's state of spins and orbitals, since the slab has under a quarter of that cell's gap. So its figures are unreliable, and none is given as a value.", "The cut breaks 8.5 Mn–O (1.92 to 2.23 Å), 4.3 Mg–O (2.08 to 2.16 Å) and 2.8 Si–O (1.63 to 1.66 Å) bonds per nm², for the two new faces together.", "The remaining notes are on the crystal's structure and ground state.", "Learned potentials relaxed some other structures of this formula and put them higher, and DFT didn't calculate them, so one may still be lower.", "In rougher runs, whose k-points may differ, another magnetic order lies only 2.3 meV per Mn above the one that is given, and has a gap in r²SCAN+U that is about 0.5 eV wider."], "on_the_method": {"known_error": "None applies, since it gives no value."}}, "run_times": {"this_property": ["The learned potential PET-OMat, first guess at the structure, which DFT may not use (19 atoms): 42 s on 4 vCPUs (AMD EPYC).", "The learned potential PET-OMat, screening and relaxations of candidate slabs, 7 runs: from 77 s (at most 96 atoms, 1 face) to 12 min (at most 96 atoms, 13 faces) on 16 vCPUs, summing to 29 min.", "r²SCAN+U single point, 28 runs (spin-polarised): from 8 s (19 atoms, 72 k-points) to 19 min (95 atoms, 66 k-points, cell with vacuum) on 16 vCPUs, summing to 2.4 h.", "r²SCAN+U single point (19 atoms, 4×4×4 k-mesh, spin-polarised): 34 s on 4 vCPUs (Intel Xeon).", "r²SCAN+U relaxation in a fixed cell, 13 runs (spin-polarised): from 21 s (19 atoms, 72 k-points, 6 steps) to 18 min (95 atoms, 28 k-points, cell with vacuum, 17 steps) on 16 vCPUs, summing to 47 min.", "r²SCAN+U single point with band energies, 2 runs (95 atoms, spin-polarised, cell with vacuum): 9.7 min (66 k-points, bands at 22 k-points) and 12 min (77 k-points, bands at 29 k-points) on 16 vCPUs (AMD EPYC).", "r²SCAN+U single point with band energies (19 atoms, 36 k-points, bands at 1 k-point, spin-polarised): 25 s on 4 vCPUs (Intel Xeon).", "HSE06 single point with band energies (19 atoms, 36 k-points, bands at 4 k-points, spin-polarised): 43 s on 16 vCPUs (AMD EPYC).", "Together these used 64 vCPU-hours.", "These runs were for 8 cuts of its faces together."]}}